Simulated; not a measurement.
{"material": "amorphous Si₅₁Ca₂₂B₁₄Al₁₃ oxide", "nominal_atomic_percent": {"Al": 4.91, "B": 5.29, "Ca": 8.32, "O": 62.19, "Si": 19.28}, "how_its_cells_were_made": "The learned potential PET-MAD-S 1.6 cooled 6 melts of about 98 atoms (starting temperature 4000 to 4500 K) at 110 to 120 K/ps, with its pressure corrected to DFT's, to 45% of their starting temperature, and then to 300 K in a few ps. VASP, in r²SCAN+rVV10 without spin, then relaxed each glass's atoms and volume at 0 K. Springs kept the hot anions from pairing. So fast a quench leaves more disorder than a real glass has, and the composition may really crystallise or unmix.", "cell": "Number 3 of 6. One cell's values scatter about the glass's.", "atoms_in_the_cell": {"Al": 5, "B": 5, "Ca": 9, "O": 62, "Si": 19}, "structure": {"method": "A learned potential's quench, last relaxed in r²SCAN+rVV10 by our DFT code.", "cubic_cell_side_angstrom": 10.986, "positions_angstrom": {"Al": [[1.04, 3.45, 7.94], [6.2, 2.85, 6.19], [1.55, 1.7, 10.54], [7.63, 5.59, 1.98], [5.69, 10.74, 2.32]], "B": [[3.5, 9.74, 6.65], [7.55, 0.73, 1.56], [3.19, 0.75, 2.68], [4.85, 6.51, 7.88], [4.45, 7.43, 5.61]], "Ca": [[4.89, 0.84, 10.14], [1.89, 6.55, 7.27], [8.45, 0.33, 4.83], [10.45, 8.92, 6.5], [6.78, 9.64, 8.17], [7.33, 7.96, 4.79], [4.36, 5.38, 3.38], [3.48, 8.8, 3.34], [5.61, 4.53, 10.68]], "O": [[8.96, 8.78, 1.74], [0.19, 7.85, 2.94], [4.49, 2.97, 9.5], [6.61, 3.96, 4.88], [8.6, 6.16, 8.71], [8.34, 8.23, 7.13], [7.76, 5.93, 6.17], [7.1, 8.18, 10.98], [6.16, 7.2, 7.92], [0.55, 1.88, 2.78], [4.35, 10.8, 6.56], [6.09, 6.43, 1.68], [4.92, 10.46, 3.98], [9.36, 1.49, 8.73], [0.24, 5.55, 4.33], [7.36, 3.98, 1.36], [2.49, 0.65, 9.49], [2.32, 9.02, 9.85], [0.68, 1.85, 7.47], [4.44, 7.6, 0.0], [5.1, 7.34, 4.44], [1.31, 4.79, 0.79], [0.92, 3.11, 5.0], [7.98, 5.83, 3.67], [6.72, 9.87, 5.81], [7.38, 0.23, 2.84], [0.25, 10.51, 8.63], [6.26, 1.32, 5.37], [0.49, 0.64, 0.45], [9.65, 8.04, 10.21], [2.36, 3.91, 2.98], [10.84, 5.6, 9.83], [9.24, 9.04, 4.38], [4.98, 5.23, 8.52], [1.09, 7.74, 5.45], [2.94, 1.58, 3.77], [3.73, 8.61, 5.88], [8.56, 1.61, 1.25], [4.27, 0.74, 1.89], [6.77, 0.77, 8.77], [9.31, 3.98, 5.11], [2.53, 6.75, 3.47], [5.41, 9.01, 1.95], [2.16, 10.79, 2.41], [4.37, 6.36, 6.47], [4.63, 3.19, 6.79], [2.37, 9.8, 7.4], [4.84, 9.65, 9.36], [0.75, 3.16, 9.75], [0.02, 7.43, 8.06], [7.49, 2.92, 7.38], [9.86, 3.7, 0.49], [2.54, 2.48, 0.73], [9.84, 0.13, 6.51], [4.02, 4.68, 1.23], [0.22, 4.65, 6.91], [2.58, 4.26, 8.01], [3.78, 7.32, 8.51], [7.66, 2.96, 10.04], [8.76, 6.31, 0.93], [6.53, 0.38, 0.75], [10.58, 10.48, 2.75]], "Si": [[3.87, 8.44, 9.69], [7.79, 2.0, 8.67], [10.5, 0.79, 7.8], [5.77, 7.84, 0.91], [4.15, 3.82, 8.18], [1.04, 6.96, 4.05], [10.0, 8.98, 2.97], [7.72, 6.82, 7.54], [8.65, 7.83, 0.47], [1.68, 2.61, 3.68], [7.94, 4.85, 4.96], [0.15, 4.35, 10.76], [8.39, 3.04, 0.52], [1.84, 10.27, 8.89], [2.61, 3.97, 1.34], [10.89, 4.35, 5.35], [10.05, 6.84, 9.16], [5.53, 10.88, 5.41], [0.66, 0.44, 2.02]]}}, "density": {"method": "The volume that VASP's r²SCAN+rVV10 gave after the learned potential's quench.", "known_error": "It was 4% from the measured density (root mean square) in 45 oxide glasses and dense films.", "g_per_cm3": 2.6}, "thermal_conductivity": {"method": "Calculated by the harmonic theory of Allen and Feldman, in r²SCAN+rVV10 without spin, by our plane-wave PAW DFT code. That relaxed the cell's atoms again at its volume, to 0.003 eV/Å, and found its force constants by perturbation theory, at 500 eV and Γ. They were interpolated to 4×4×4 wavevectors, with the long-ranged forces of the Born charges. A mode's diffusivity sums its couplings to the others by the heat flux, and we gave that sum's delta function a Gaussian's standard deviation of 1.4 meV, which is four spacings of the lower half of the modes. The modes have Bose–Einstein statistics, and the structure is frozen at every temperature. Anharmonicity, the long free paths of sound waves, any electrons' heat and a film's interfaces are left out.", "known_error": "It usually reads low, and it failed its check on films. For about 55 bulk oxide glasses at room temperature, it gave a median 0.8 of the measured value, and 0.65 to 1.1 for eight in ten. About a quarter of those were measured as diffusivities, which we multiplied by our own heat capacities. For 19 oxide and nitride films the median was 0.8 too, but that range was 0.5 to 1.6, and it predicted the changes between one laboratory's films no better than assuming none. In–Zn and In–Ga–Zn oxides read 0.45 to 0.75, and no oxide of Hf or Zr could be checked. Other temperatures are nearly unchecked, and the cold values can be much lower still, as Si₃N₄'s was at 100 K.", "at_300_k_w_per_m_k": 0.913, "along_x_y_and_z_at_300_k_w_per_m_k": [0.88, 0.982, 0.878], "by_temperature_w_per_m_k": {"100 K": 0.471, "150 K": 0.648, "200 K": 0.767, "250 K": 0.851, "300 K": 0.913, "400 K": 0.997, "500 K": 1.05, "600 K": 1.08}}, "dielectric_response": {"method": "Perturbation theory in r²SCAN+rVV10 by our DFT code, on a shifted 2×2×2 mesh, with the ions' part from the harmonic modes at Γ. One soft mode can dominate that part in a cell.", "known_error": "These weren't themselves checked against measurements. In 356 oxide cells both constants were a median 2% above those of a method in VASP, whose static constant erred by about 25% against measured oxides. That one was 1.6 to 1.8 times too high for five of nine films with much La or Zr, and only 0.4 to 0.6 of the four highest measured constants, those of Nb₂O₅, SrTa₂O₆, LaLuO₃ and a bismuth borate.", "electronic_dielectric_constant": 2.47, "static_dielectric_constant": 6.08, "mean_born_charges_e": {"Al": 2.66, "B": 2.21, "Ca": 2.35, "O": -1.7, "Si": 3.15}}, "run_times": ["r²SCAN+rVV10 relaxation, perturbation theory with a field and Allen–Feldman sums in our DFT code (100 atoms): 501 s on 16 vCPUs (AMD EPYC)."]}